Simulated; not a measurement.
{"title": "As₂(g) → As₂*, on AlSb(110)", "sort": "adsorption of a growth species", "process": "epitaxy on AlSb from the vapour, or its doping, pretreatment or contamination", "equation": "As₂(g) → As₂*", "surface": "AlSb(110): unreconstructed, and the face of cleavage rather than the usual one of growth. It is clean. In the equation, * marks a group on the surface.", "molecules": ["diarsenic"], "series": [{"series": "adsorption of a growth species, as the crystal changes (reaction: As₂(g) → As₂*; face: (110); cover: none)", "what_changes": "the crystal", "here": "AlSb"}, {"series": "adsorption of a growth species, as the reaction changes (crystal: AlSb; face: (110); cover: none)", "what_changes": "the reaction", "here": "As₂(g) → As₂*"}], "method": {"slab": "The slab has 5 atomic layers, and was built at the bulk's r²SCAN+rVV10 lattice constants. Its lowest layer is held, as is the underside's ending of H. The top's reconstruction and cover were chosen, and weren't tested against others. For this record DFT relaxed all but the 24 held atoms of the slab's 72 (Al₃₀Sb₃₀H₁₂), in a periodic cell of 13.06 by 12.32 Å at 90° (1.61 nm²) that is 25 Å high.", "dft": "Plane-wave PAW DFT in our DFT code, with a cutoff of 510 eV (around which the plane waves fade out), a 2×2 mesh of k-points shifted from Γ by 0.5 and 0.5 of a step, Gaussian smearing of 0.02 eV and a dipole correction. Each gas is one molecule in a box, at the same cutoff. Structures were converged on r²SCAN+rVV10's own forces, to 0.03 eV/Å unless a doubt says otherwise, by our optimiser, in which a learned potential only chooses the next point. Each energy is then a single point with a search for lower electronic states, magnetic ones included. The values in HSE06-D3(BJ), rev-vdW-DF2, RPBE and ωB97M-V are such single points on r²SCAN+rVV10's structures, and not those methods' own minima or saddles. RPBE has no dispersion term, so can put a state that dispersion binds, as it does a large adsorbed molecule, far too high.", "search": "Where a state's sites or forms were searched, that was done with the potential PET-MAD (PET-MAD-S 1.6, learned from r²SCAN without spin), with D3(BJ) added. DFT relaxed the lowest few, and its lowest is given, passing over any that were seen to have split or swapped atoms. A lower form may exist."}, "known_errors": ["This sort of step hasn't been checked against measurements. Where 17 of our saddles' energies from the gas were set against experiments, mostly for small molecules on silicon and metals, r²SCAN+rVV10 was off by 0.38 eV on average (70% of their mean size), and too low in 16. On the same structures the error was 0.30 eV (55%) in rev-vdW-DF2, 0.28 eV (51%) in RPBE.", "On our structures, mostly of non-metals, VASP's single points repeated 133 of r²SCAN+rVV10's barriers to 0.008 eV on average (1% of their mean size), and 159 reaction energies to 0.012 eV (1%). A finer k-mesh moved such values by under 0.01 eV on average (under 1%), and by 0.17 eV at most.", "Energies are electronic ones, extrapolated to no smearing, with no zero-point, thermal or entropy terms and no spin–orbit coupling. They hold for this slab and coverage, and the slab's size wasn't varied for this case."], "values": [{"quantity": "adsorption energy", "definition": "The energy with the molecule in the lowest place that was found, less that of the surface and the molecule apart, so it's negative where it binds. No path from the gas was calculated.", "eV": {"r²SCAN+rVV10": -1.62, "HSE06-D3(BJ)": -2.06, "rev-vdW-DF2": -1.45, "RPBE": -0.7, "ωB97M-V": -1.33}, "agreement": "The slab's 4 methods with dispersion agree on the sign, and span 0.73 eV, or 45% of r²SCAN+rVV10's value. RPBE, without dispersion, has the same sign as r²SCAN+rVV10."}], "states": {"about": "All of these are r²SCAN+rVV10's, unless a key names another method. An atom's number is its place in the cell, and a bonded neighbour is any atom within about 1.3 times the sum of the covalent radii, which at a saddle can be a mere contact. A slab's gap and edges are those of the whole thin slab at its k-points, surface states and underside included, so they aren't the material's own. Those points omit Γ, so they can overstate even the slab's gap, and serve only to compare states. Where a molecule has no bound empty level, its LUMO is a state of its box. The dipole is the whole cell's, and is positive where its positive end is on top.", "each": [{"state": "the surface", "formula": "Al₃₀Sb₃₀H₁₂", "forms_relaxed_by_dft": 1, "gap_eV": {"r²SCAN+rVV10": 1.43, "HSE06-D3(BJ)": 1.76}, "band_edges_from_the_vacuum_eV": {"r²SCAN+rVV10": {"highest_filled": -5.35, "lowest_empty": -3.91}, "HSE06-D3(BJ)": {"highest_filled": -5.5, "lowest_empty": -3.75}}, "dipole_e_Å": 0.15}, {"state": "As₂ in the gas", "formula": "As₂", "bonded_neighbours_Å": {"As1": "As2 2.09", "As2": "As1 2.09"}, "bader_charges_e": {"As1": 0.0, "As2": 0.0}, "homo_lumo_gap_eV": {"r²SCAN+rVV10": 3.47, "HSE06-D3(BJ)": 4.04}}, {"state": "As₂ on the surface", "formula": "Al₃₀Sb₃₀As₂H₁₂", "forms_relaxed_by_dft": 8, "bonded_neighbours_Å": {"As73": "As74 2.39, Al2 2.68, Sb4 2.71", "As74": "As73 2.39, Al1 2.43, Sb13 2.75"}, "bader_charges_e": {"As73": -0.49, "As74": -0.64}, "gap_eV": {"r²SCAN+rVV10": 1.25, "HSE06-D3(BJ)": 1.58}, "band_edges_from_the_vacuum_eV": {"r²SCAN+rVV10": {"highest_filled": -5.21, "lowest_empty": -3.96}, "HSE06-D3(BJ)": {"highest_filled": -5.37, "lowest_empty": -3.79}}, "dipole_e_Å": 0.06, "positions_Å": "Al1 -0.01 -0.71 16.09; Al2 3.92 0.04 15.94; Sb4 2.38 4.31 16.04; Sb13 0.03 1.56 13.95; As73 2.56 1.92 17.29; As74 0.26 1.62 16.69"}]}, "run_times": ["relaxations with the learned potential PET-MAD and D3(BJ) (74 atoms): 101 s on 8 vCPUs (AMD EPYC).", "r²SCAN+rVV10 relaxation in our DFT code, with the learned potential PET-MAD choosing the steps, 9 runs (72 to 74 atoms): 46 to 303 s each on 16 vCPUs (AMD EPYC, Intel Xeon).", "r²SCAN+rVV10 single point in our DFT code, with a search for lower electronic states, 9 runs (72 to 74 atoms): 89 to 280 s each on 16 vCPUs (AMD EPYC, AMD EPYC 9755, Intel Xeon).", "rev-vdW-DF2 single point in our DFT code, with a search for lower electronic states, 2 runs (72 to 74 atoms): 77 to 93 s each on 16 vCPUs (AMD EPYC, Intel Xeon).", "RPBE single point in our DFT code, with a search for lower electronic states, 2 runs (72 to 74 atoms): 69 to 112 s each on 16 vCPUs (AMD EPYC, Intel Xeon).", "HSE06-D3(BJ) single point in our DFT code, with a search for lower electronic states (72 atoms): 1,553 s on 16 vCPUs (Intel Xeon).", "ωB97M-V single point in our DFT code, with a search for lower electronic states (72 atoms): 5,275 s on 16 vCPUs (Intel Xeon).", "r²SCAN+rVV10 relaxation of a molecule in our DFT code, with the learned potential PET-MAD choosing the steps (2 atoms): 14 s on 8 vCPUs (AMD EPYC).", "r²SCAN+rVV10 single point of a molecule in our DFT code, with a search for lower electronic states (2 atoms): 20 s on 8 vCPUs (AMD EPYC).", "rev-vdW-DF2 single point of a molecule in our DFT code, with a search for lower electronic states (2 atoms): 10 s on 8 vCPUs (AMD EPYC).", "RPBE single point of a molecule in our DFT code, with a search for lower electronic states (2 atoms): 8 s on 8 vCPUs (AMD EPYC).", "HSE06-D3(BJ) single point of a molecule in our DFT code, with a search for lower electronic states (2 atoms): 11 s on 8 vCPUs (AMD EPYC).", "ωB97M-V single point of a molecule in our DFT code, with a search for lower electronic states (2 atoms): 32 s on 8 vCPUs (AMD EPYC).", "HSE06-D3(BJ) single point in our DFT code, with a search for lower electronic states (74 atoms): 20 s on one H100.", "ωB97M-V single point in our DFT code, with a search for lower electronic states (74 atoms): 64 s on one H100."]}